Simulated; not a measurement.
{"material": "amorphous Hf₅₀Si₅₀ oxide", "family": "amorphous high-κ oxides", "design": {"base": "Hf", "second": "Si", "second_percent": 50, "third": null, "third_percent": 0, "fourth": null, "fourth_percent": 0, "nitrogen": 0}, "nominal_atomic_percent": {"Hf": 16.67, "O": 66.67, "Si": 16.67}, "method": "One cell of this glass, which learned potentials quenched from the melt and DFT then relaxed. One cell's values scatter about the glass's. Springs kept the hot anions from pairing. So fast a quench leaves more disorder than a real glass has, and the composition may really crystallise or unmix. VASP then calculated the cells in r²SCAN+rVV10 at one k-point, without spin. A cell counts as relaxed if no force is over 0.15 eV/Å. A learned potential proposes how the ions follow a strain or a field, and directions in which it slides are pinned. That can leave one cell's modulus a fifth too high. The moduli are Voigt's averages, an upper bound. Neighbours are counted within 1.32 times the cation's usual distance to its three nearest anions, and their means are over the cations. The mean bond length averages each kind of bond's median. The formation energy is from the elements' crystals and molecules, whose runs had their own cutoff and k-meshes, with no correction. The electrons' responses are plain r²SCAN's. The spectrum is of independent electrons on a finer mesh, with the empty bands raised by HSE06's shift. Tauc's line is fitted where α is 30,000 to 200,000 per cm, and no gap is given where it ends well below the cells' lowest transitions. The index is at 633 nm, from ε∞ in a finite field, with that spectrum's dispersion.", "check_against_measurements": {"summary": "Against measurements on dense films and bulk glasses of oxides and oxynitrides, this method's mean error, and its root-mean-square error in a change, were: density 1% low and 5% (45 cases); Young's modulus 18% low and 21% (29 cases); index 1% high and 3% (34 cases); dielectric constant κ 3% low and 37% (76 cases); Tauc gap 13% low and 23% (31 cases, and 1 with no value). Over amorphous materials of all sorts, they were 1% high and 2% for 50 bond lengths, and 1% high and 13% for 53 coordination numbers. No formation energy or thermal conductivity was compared.", "properties": {"density": {"bar": "met", "least_change_taken_as_resolved": "12%"}, "Young's modulus": {"bar": "missed, with an error in a change of 21% (23% among films), against a bar of 11% and 64% for predicting no change", "least_change_taken_as_resolved": "26%"}, "refractive index": {"bar": "missed, with an error in a change of 4.1% among films, against a bar of 3.5% and 19% for predicting no change", "least_change_taken_as_resolved": "7%"}, "dielectric constant κ": {"bar": "missed, with an error in a change of 37% (45% among films), against a bar of 15% and 90% for predicting no change", "least_change_taken_as_resolved": "57%"}, "Tauc gap": {"bar": "missed, with an error in a change of 23%, against a bar of 9% and 39% for predicting no change", "least_change_taken_as_resolved": "26%"}, "mean bond length": {"bar": "missed, with an error in a change of 2.7% among films, against a bar of 2% and 22% for predicting no change", "least_change_taken_as_resolved": "4%"}, "mean coordination number": {"bar": "missed, with an error in a change of 13% (15% among films), against a bar of 10% and 69% for predicting no change", "least_change_taken_as_resolved": "17%"}}}, "atoms_in_the_cell": {"Hf": 17, "O": 68, "Si": 17}, "density_g_per_cm3": 5.504, "youngs_modulus_gpa": 92.439, "mean_coordination": 4.971, "mean_bond_length_angstrom": 1.895, "formation_energy_ev_per_atom": -3.28, "static_dielectric_constant": 8.986, "refractive_index": 1.758, "tauc_gap_ev": 5.845, "bulk_modulus_gpa": 62.062, "shear_modulus_gpa": 36.924, "electronic_dielectric_constant": 3.027, "hse06_gap_between_levels_at_gamma_ev": 5.724, "failures": [], "structure_from_the_learned_potential": {"cubic_cell_side_angstrom": 11.173, "positions_angstrom": {"Hf": [[5.759, 6.411, 5.0], [1.007, 7.594, 9.271], [10.348, 3.871, 1.523], [9.618, 9.689, 10.295], [7.858, 3.605, 6.925], [1.486, 2.191, 4.219], [3.097, 7.563, 6.058], [9.77, 2.363, 9.47], [11.147, 1.205, 6.827], [5.6, 9.496, 6.054], [8.032, 10.498, 4.242], [5.101, 10.001, 2.797], [2.508, 4.451, 2.48], [9.476, 6.059, 9.668], [4.602, 3.172, 5.473], [1.385, 4.096, 7.597], [6.983, 4.225, 10.45]], "O": [[9.883, 10.853, 6.453], [5.185, 0.762, 2.271], [10.335, 10.533, 0.804], [1.272, 0.623, 10.842], [7.811, 9.513, 11.014], [10.537, 7.134, 8.106], [5.987, 10.732, 4.529], [3.911, 6.015, 5.014], [9.509, 4.223, 10.692], [7.84, 3.1, 9.061], [3.04, 10.445, 3.742], [9.618, 9.324, 4.053], [10.565, 2.073, 0.503], [1.685, 7.912, 4.755], [1.357, 2.702, 6.22], [9.779, 7.19, 5.702], [2.194, 7.154, 7.721], [9.231, 2.816, 2.694], [1.425, 8.91, 2.314], [7.564, 6.016, 10.043], [8.956, 9.237, 8.44], [7.519, 7.395, 1.321], [3.163, 10.774, 1.385], [4.072, 1.743, 0.077], [0.952, 9.514, 9.688], [0.378, 2.768, 8.645], [6.505, 5.555, 2.996], [2.057, 6.332, 2.671], [4.349, 4.583, 1.787], [5.308, 4.268, 9.414], [2.902, 3.709, 4.39], [8.191, 7.096, 3.831], [6.127, 2.27, 6.95], [3.425, 9.686, 6.109], [5.423, 9.015, 1.096], [3.685, 1.283, 5.355], [3.57, 4.117, 7.193], [0.434, 5.358, 9.435], [1.343, 0.278, 5.299], [9.091, 5.409, 1.915], [5.82, 1.033, 9.459], [1.262, 0.306, 8.059], [9.845, 0.436, 9.548], [7.269, 9.841, 2.469], [0.638, 3.596, 2.983], [9.485, 2.368, 7.345], [2.126, 6.721, 10.686], [1.283, 4.42, 0.688], [6.703, 3.679, 1.168], [5.291, 10.919, 7.345], [5.282, 8.329, 4.179], [3.675, 2.164, 8.741], [8.671, 3.688, 5.14], [5.23, 7.581, 6.63], [6.213, 4.698, 6.025], [2.83, 2.145, 2.386], [7.757, 0.362, 7.818], [7.671, 9.556, 6.122], [8.222, 1.204, 4.423], [2.669, 4.376, 9.497], [0.251, 5.232, 6.475], [10.672, 1.924, 4.754], [8.971, 5.322, 7.584], [5.565, 3.275, 3.748], [10.296, 7.664, 10.52], [10.831, 7.158, 3.262], [3.332, 10.911, 9.601], [0.864, 0.429, 2.341]], "Si": [[6.256, 0.894, 7.884], [1.98, 10.395, 2.444], [2.895, 11.022, 5.323], [1.671, 5.195, 10.513], [5.772, 4.141, 2.398], [1.23, 7.566, 3.246], [0.103, 0.635, 0.805], [1.691, 10.963, 9.503], [9.664, 7.747, 4.208], [7.895, 6.308, 2.429], [9.215, 2.458, 4.248], [3.986, 3.747, 8.737], [3.818, 1.172, 1.558], [10.195, 6.186, 6.847], [4.234, 1.063, 9.796], [8.65, 10.28, 7.296], [7.031, 8.925, 1.088]]}}, "structure_relaxed_by_dft": {"cubic_cell_side_angstrom": 11.154, "positions_angstrom": {"Hf": [[5.764, 6.407, 4.977], [1.027, 7.577, 9.275], [10.335, 3.863, 1.528], [9.634, 9.663, 10.259], [7.84, 3.613, 6.92], [1.477, 2.194, 4.23], [3.1, 7.523, 6.056], [9.748, 2.358, 9.461], [11.117, 1.207, 6.829], [5.58, 9.486, 6.042], [8.003, 10.487, 4.222], [5.075, 9.975, 2.78], [2.507, 4.445, 2.496], [9.472, 6.056, 9.634], [4.597, 3.178, 5.471], [1.393, 4.097, 7.596], [7.009, 4.228, 10.437]], "O": [[9.872, 10.825, 6.443], [5.174, 0.764, 2.271], [10.31, 10.522, 0.796], [1.272, 0.634, 10.824], [7.822, 9.504, 10.986], [10.56, 7.13, 8.086], [5.963, 10.711, 4.514], [3.912, 5.991, 4.987], [9.453, 4.215, 10.668], [7.816, 3.076, 9.038], [3.026, 10.44, 3.742], [9.592, 9.317, 4.037], [10.533, 2.077, 0.487], [1.683, 7.884, 4.755], [1.361, 2.7, 6.232], [9.756, 7.194, 5.698], [2.202, 7.094, 7.721], [9.228, 2.796, 2.689], [1.411, 8.907, 2.325], [7.561, 6.026, 10.01], [8.934, 9.195, 8.42], [7.493, 7.388, 1.319], [3.144, 10.766, 1.386], [4.053, 1.753, 0.077], [0.929, 9.511, 9.663], [0.362, 2.768, 8.632], [6.488, 5.539, 2.987], [2.066, 6.337, 2.647], [4.341, 4.555, 1.784], [5.322, 4.254, 9.403], [2.901, 3.707, 4.389], [8.166, 7.086, 3.827], [6.122, 2.268, 6.944], [3.411, 9.653, 6.09], [5.402, 9.007, 1.069], [3.663, 1.285, 5.359], [3.571, 4.126, 7.187], [0.437, 5.348, 9.434], [1.321, 0.272, 5.289], [9.072, 5.396, 1.914], [5.821, 1.022, 9.457], [1.295, 0.314, 8.033], [9.864, 0.426, 9.488], [7.245, 9.828, 2.449], [0.633, 3.599, 2.994], [9.462, 2.372, 7.324], [2.143, 6.699, 10.686], [1.274, 4.397, 0.698], [6.711, 3.666, 1.167], [5.265, 10.911, 7.33], [5.269, 8.316, 4.159], [3.682, 2.159, 8.716], [8.644, 3.702, 5.13], [5.218, 7.565, 6.598], [6.193, 4.691, 6.016], [2.812, 2.147, 2.39], [7.743, 0.347, 7.801], [7.65, 9.532, 6.1], [8.195, 1.211, 4.438], [2.669, 4.35, 9.495], [0.262, 5.22, 6.448], [10.649, 1.933, 4.772], [8.977, 5.317, 7.576], [5.565, 3.26, 3.747], [10.305, 7.653, 10.498], [10.806, 7.14, 3.255], [3.333, 10.882, 9.6], [0.847, 0.449, 2.34]], "Si": [[6.246, 0.892, 7.876], [1.963, 10.394, 2.448], [2.876, 11.004, 5.329], [1.679, 5.175, 10.511], [5.767, 4.117, 2.393], [1.226, 7.554, 3.243], [0.099, 0.643, 0.801], [1.692, 10.952, 9.486], [9.641, 7.739, 4.199], [7.872, 6.298, 2.422], [9.194, 2.461, 4.252], [3.994, 3.744, 8.728], [3.807, 1.182, 1.561], [10.196, 6.183, 6.829], [4.231, 1.06, 9.784], [8.635, 10.244, 7.274], [7.014, 8.918, 1.063]]}}, "run_times": ["melt and quench on the learned potential PET-MAD-S 1.6 (with VASP's single points, to correct its pressure), 6 runs (102 atoms): 4,829 to 7,569 s each on 4 vCPUs (AMD EPYC, Intel Xeon).", "r²SCAN+rVV10 relaxation in VASP, 6 runs (102 atoms): 262 to 833 s each on 16 vCPUs (AMD EPYC, Intel Xeon).", "r²SCAN response to a field in VASP, 4 runs (102 atoms): 853 to 3,850 s each on 16 vCPUs (AMD EPYC, Intel Xeon).", "r²SCAN+rVV10 force constants in VASP, 4 runs (102 atoms): 525 to 1,025 s each on 16 vCPUs (AMD EPYC).", "r²SCAN+rVV10 elastic constants in VASP, 6 runs (102 atoms): 899 to 1,337 s each on 16 vCPUs (AMD EPYC, Intel Xeon).", "HSE06 levels in VASP, 4 runs (102 atoms): 118 to 274 s each on 16 vCPUs (AMD EPYC, Intel Xeon).", "r²SCAN optical spectrum in VASP, 4 runs (102 atoms): 418 to 802 s each on 16 vCPUs (AMD EPYC, Intel Xeon)."]}